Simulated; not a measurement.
{"formula": "Sb2AsS2", "space_group": "C2/m", "property": "large polarons", "method": {"name": "r²SCAN+rVV10, by Fröhlich's model and Feynman's solution of it, from the band masses, the Born charges and the vibrations at Γ, with the response to a field in r²SCAN", "program": "dft", "known_error": "In our tests on six simple semiconductors and halides, the electrons' coupling lay within 20% of the value that follows from measurements in five (listed by Devreese, arXiv:cond-mat/0004497) and was half of it in CuCl (whose measured phonon we took from memory), and holes, edges of d or f bands and compounds of Pb, Bi or Po weren't tested."}, "notes": ["Spin–orbit coupling is left out. Where the edge is made of the p, d or f levels of Sb or As, it can change a mass severalfold, and the other values change with the mass.", "Masses are in electron masses, at the polar phonons' energy from each band edge, and α is the Fröhlich coupling. The model leaves out short-range forces, which can trap a carrier whatever its α.", "Here k is in the reciprocal vectors of the cell that is given."], "caution": "Some of these results are doubtful; see the notes after them.", "structure": {"cell": {"a": 10.886, "b": 3.95, "c": 12.747, "beta": 116.44}, "sites": [["Sb", "4i", 0.0499, 0, 0.3301], ["Sb", "4i", 0.1909, 0, 0.1011], ["As", "4i", 0.3949, 0, 0.5117], ["S", "4i", 0.2037, 0, 0.7369], ["S", "4i", 0.3996, 0, 0.0747]], "relaxed_in": "r²SCAN+rVV10", "starting_structure": "a measured one from the Crystallography Open Database"}, "values": {"electron_frohlich_coupling": null, "electron_polaron_binding_meV": null, "electron_polaron_mass_m_e": null, "hole_frohlich_coupling": null, "hole_polaron_binding_meV": null, "hole_polaron_mass_m_e": null, "mean_longitudinal_polar_phonon_meV": null}, "ground_state": {"method": "r²SCAN+rVV10", "program": "dft", "energy_above_hull_meV_per_atom": 0, "magnetic_order": "none"}, "notes_on_the_results": {"notes": ["A polar vibration is so soft that the coupling depends on small errors in the forces. The lowest polar one lies at 26 cm⁻¹, and its kinetic energy is 85% Sb and 14% As.", "ε∞ is 14.68 and ε₀ is 87.0, and 1/ε∞ − 1/ε₀, as a mean over directions, is 0.0494. The longitudinal polar modes that screen most lie between 5 and 37 meV. One mean stands for them only roughly. Of all this, only ε∞ counts as a value.", "Electrons, at the zone-boundary point k = (1, 0, −0.5): the conductivity mass is 0.20, and α uses ⟨√m⟩² = 0.30. Summed over the polar modes, α is 0.85, and with a mean phonon of 17 meV the length √(ħ/2mω) is 27.5 Å. The polaron is bound by 14.4 meV, and its mass is 0.25. With the band's anisotropy, the coupling is taken to add to the polaron's mass as α = 1.26 would in a round band. By direction and band, the masses run from about 0.077 to 0.93 or more, so one mass stands for them only roughly. None of these numbers for the electrons counts as a value, since they rest on that soft vibration.", "Holes, at the zone-boundary point k = (1, 0, −1): the conductivity mass is 0.33, and α uses ⟨√m⟩² = 0.38. Summed over the polar modes, α is 0.97, and with a mean phonon of 16 meV the length √(ħ/2mω) is 24.8 Å. The polaron is bound by 16.0 meV, and its mass is 0.41. With the band's anisotropy, the coupling is taken to add to the polaron's mass as α = 1.15 would in a round band. By direction and band, the masses run from about 0.17 to 1.0 or more, so one mass stands for them only roughly. None of these numbers for the holes counts as a value, since they rest on that soft vibration.", "With so narrow a calculated gap, ε∞ and a light band's mass can be far off, and the polarons' values with them.", "The remaining notes are on the crystal's structure and ground state.", "In r²SCAN+rVV10, a gap as narrow as this crystal's is often half the real one, or less."]}, "run_times": {"this_property": ["r²SCAN+rVV10 finite-difference Γ-point phonons with their ground state, 2 runs (10 atoms): 4.3 min (180 k-points) and 20 min (735 k-points) on 16 vCPUs (AMD EPYC).", "r²SCAN DFPT permittivity and Born charges with their ground state (10 atoms, 180 k-points, 288-point k-mesh for the field's response in a reduced basis): 6.2 min on 16 vCPUs (Intel Xeon).", "r²SCAN+rVV10 single point with band energies, 2 runs (10 atoms, 120 k-points, bands at 105 k-points): 19 s each on 16 vCPUs (AMD EPYC).", "Together these used 8.4 vCPU-hours."]}}